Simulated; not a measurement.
{"formula": "Sc6IrCu2", "space_group": "Immm", "property": "relaxed structure and formation energy", "method": {"name": "r²SCAN", "program": "dft", "known_error": "On alloys and other crystals with few anions or none in our tests, it missed measured formation enthalpies by 0.05 eV per atom and volumes by 1.5% on average. Its competing phases and elements may have used any of our builds. Put on one zero, their energies agreed within 0.13 meV per atom in nine of ten, but about one magnetic run in fifty ended in another state."}, "notes": ["A learned potential took the relaxation's first steps, and DFT finished it. No distortion of lower symmetry was looked for, except any that an order of spins or orbitals brings, so the crystal may be unstable against one.", "The values with spin–orbit coupling rest on a further run, with no atom moved. All the others leave it out.", "The hull is built from a list of measured and predicted phases of these elements, in the same method. Most of those were relaxed by a learned potential and then loosely by DFT, which in a few left the potential's cell as it was.", "In our tests the cohesive energies of 22 transition metals missed by 0.4 eV per atom on average, and a compound carries its elements' errors in proportion.", "The states at the Fermi level are averaged over about 0.1 eV.", "A label such as Sc1 counts that element's sites, in the structure's order.", "The formation energy is relative to hcp Sc (ferromagnetic in r²SCAN, unlike the real metal; the moments lower that metal by about 40 meV per Sc atom), fcc Ir and fcc Cu.", "Our list of phases has no other structure of this formula, so none was compared."], "values": {"formation_energy_eV_per_atom": -0.394, "energy_above_hull_meV_per_atom": 47, "cohesive_energy_eV_per_atom": 4.74, "band_gap_eV": 0.0, "states_at_fermi_level_per_eV_per_atom": 0.78, "unenhanced_sommerfeld_coefficient_mJ_per_K2_per_mol_of_atoms": 1.84, "density_g_per_cm3": 5.59, "volume_Å3_per_atom": 19.43, "magnetic_order": "none", "formation_energy_with_spin_orbit_eV_per_atom": -0.393, "band_gap_with_spin_orbit_eV": 0.0, "states_at_fermi_level_with_spin_orbit_per_eV_per_atom": 0.79, "dimensions_of_bonding": 3, "is_polar": false, "nearest_neighbours_Å": {"Cu–Cu": 2.27, "Sc–Cu": 2.64, "Sc–Ir": 2.73}, "neighbours": {"Sc1": "3 Cu (1 at 2.64 and 2 at 2.79 Å), 1 Ir at 2.96 Å and 9 Sc at 3.01 to 3.45 Å", "Sc2": "2 Ir at 2.84 and 3.57 Å, 3 Cu (1 at 2.84 and 2 at 2.92 Å) and 9 Sc at 3.15 to 3.28 Å", "Sc3": "2 Cu at 2.68 and 2.91 Å, 2 Ir at 2.73 and 2.79 Å and 9 Sc at 3.12 to 3.45 Å", "Ir1": "8 Sc (4 at 2.79 and 4 at 2.84 Å) and 2 Cu at 3.16 Å", "Ir2": "12 Sc (4 at 2.73, 4 at 2.96 and 4 at 3.57 Å)", "Cu1": "1 Cu at 2.49 Å, 8 Sc (2 at 2.68, 4 at 2.79 and 2 at 2.84 Å) and 1 Ir at 3.16 Å", "Cu2": "1 Cu at 2.27 Å and 8 Sc (2 at 2.64, 2 at 2.91 and 4 at 2.92 Å)"}, "lowest_mixture_of_other_formulas": [{"formula": "Sc2Cu", "space_group": "Pnma", "share_of_atoms": 0.417, "formation_energy_eV_per_atom": -0.205, "structure_is_by_analogy": true}, {"formula": "Sc11Ir4", "space_group": "Fm-3m", "share_of_atoms": 0.417, "formation_energy_eV_per_atom": -0.746, "structure_is_from": "the Materials Project"}, {"formula": "ScCu", "space_group": "Pm-3m", "share_of_atoms": 0.167, "formation_energy_eV_per_atom": -0.27, "structure_is_from": "the Materials Project"}], "energy_above_that_mixture_meV_per_atom": 47}, "structure": {"cell": {"a": 8.808, "b": 8.756, "c": 9.07}, "sites": [["Sc", "8l", 0, 0.3284, 0.2807], ["Sc", "8m", 0.179, 0, 0.2603], ["Sc", "8n", 0.1907, 0.2549, 0], ["Ir", "2a", 0, 0, 0], ["Ir", "2d", 0.5, 0, 0.5], ["Cu", "4e", 0.3588, 0, 0], ["Cu", "4h", 0, 0.1295, 0.5]], "relaxed_in": "r²SCAN", "before_relaxation": {"source": "a calculated one from the Alexandria database", "space_group": "Immm", "cell": {"a": 8.797, "b": 8.837, "c": 9.108}, "sites": [["Sc", "8l", 0, 0.3282, 0.2786], ["Sc", "8m", 0.1783, 0, 0.2607], ["Sc", "8n", 0.1911, 0.2548, 0], ["Ir", "2a", 0, 0, 0], ["Ir", "2d", 0.5, 0, 0.5], ["Cu", "4e", 0.3583, 0, 0], ["Cu", "4h", 0, 0.1314, 0.5]]}}, "notes_on_the_results": {"notes": ["No lower state came from starting with parallel or opposed spins. The first, coarse run had moments, which died in the relaxation."]}, "run_times": {"relaxation_and_ground_state": ["The learned potential PET-MAD, first guess at the structure, which DFT may not use (18 atoms): 12 s on 4 vCPUs (AMD EPYC).", "r²SCAN single point, 2 runs (18 atoms): 28 s (96 k-points, light settings) and 43 s (3×3×3 k-mesh, spin-polarised) on 4 vCPUs (Intel Xeon).", "r²SCAN single point, 19 runs (18 atoms): from 9 s (256 k-points) to 73 s (96 k-points, spin-polarised, light settings) on 16 vCPUs, summing to 7.8 min.", "r²SCAN relaxation, 2 runs (18 atoms, 108 k-points, spin-polarised, 6 steps): 33 to 75 s each on 16 vCPUs.", "r²SCAN single point with band energies (18 atoms, 5×5×5 k-mesh, bands at 153 k-points): 20 s on 16 vCPUs (AMD EPYC).", "r²SCAN single point with density of states (18 atoms, 4×4×4 k-mesh, 8×8×8 k-mesh for the density of states): 10 s on 16 vCPUs (AMD EPYC).", "r²SCAN+SOC single point with density of states (18 atoms, 4×4×4 k-mesh, 8×8×8 k-mesh for the density of states): 38 s on 16 vCPUs (AMD EPYC).", "Together these used 2.9 vCPU-hours."]}}